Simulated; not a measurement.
{"material": "amorphous Ba₂La₂O₅ on 4H-SiC", "family": "amorphous insulators on GaN and silicon carbide", "design": {"channel": "4H-SiC", "host": "Ba", "guest": "La", "share": 0.5, "nitrogen": 0}, "what": "one periodic stack of amorphous Ba₂La₂O₅ and 4H-SiC(0001), with two interfaces", "formula": "Ba18La18C120H24O57Si120", "method": "Quenched from the melt with the learned potential PET-MAD, and partly relaxed in r²SCAN with the channel's inner planes held. The barriers use this stack's line-up, HSE06 edges for the channel, and dielectric-dependent PBE0 edges for the vibrating glass. The channel is two mirrored halves, whose backs are capped with hydrogen and face each other across a gap.", "check_against_measurements": {"summary": "Barriers for holes were compared with 18 photoemission values from three groups, mostly of simple oxides on GaN. A change of insulator within one group's values was 0.63 eV off, against 1.03 eV for predicting no change, but among the metal oxides alone it was hardly better than predicting no change. Barriers for electrons failed the same check (1.6 eV off, no better than no change), and oxynitrides, the interface's own dipole and the other properties are unchecked.", "properties": {"barrier for holes": {"bar": "missed, with an error in a change of 0.63 eV, where 0.5 was allowed and predicting no change gives 1.03", "least_change_taken_as_resolved": "0.65 eV"}}, "failed": {"barrier for electrons": "an error in a change of 1.63 eV, against a bar of 0.50 and 1.60 for predicting no change"}}, "known_limit": "Against 12 measured cases on GaN and SiC, ten of this method's conduction edges were within about 0.8 eV, as often high as low. MgO's was about 3 eV too low, and that of an oxide of Al and Ti 1.5 eV too high. So a change in the barrier for electrons between insulators was no better than predicting none.", "caveats": ["By our own rule, a cell is partly crystallised if its cations' strongest Bragg peak is over half a perfect crystal's. Glassy ones have 0.15 to 0.4 of it, and some lie between.", "The hybrid's gaps of these glasses can miss those of real films by about 2 eV either way. Silica's is 9.9 eV against a measured 8.9 (Afanas'ev and Stesmans, 2000), and MgO's barriers on GaN are 2.3 eV for holes and 0.1 for electrons, against a measured 1.2 and 2.8 (Supardan and colleagues, 2019)."], "quench_ps": 13.8, "partly_crystallised": false, "strongest_bragg_peak_of_the_cations": 0.389, "barriers_ev": {"electrons": -1.001, "holes": 2.108}, "r2scan_gap_at_one_k_point_ev": 1.287, "largest_force_left_ev_angstrom": 0.072, "structure_from_learned_potential": {"lattice_angstrom": [[9.228, 5.328, 0.0], [-9.228, 5.328, 0.0], [0.0, 0.0, 49.676]], "sites_fractional": [["Si", 0.9946, 0.4992, 0.5524], ["Si", 0.1617, 0.834, 0.5524], ["Si", 0.0005, 0.0021, 0.5542], ["Si", 0.1669, 0.3368, 0.5529], ["Si", 0.3321, 0.6659, 0.5537], ["Si", 0.3409, 0.1649, 0.5522], ["Si", 0.5, 0.498, 0.5524], ["Si", 0.6665, 0.834, 0.5542], ["Si", 0.5028, 0.0005, 0.5527], ["Si", 0.6666, 0.3324, 0.5407], ["Si", 0.8287, 0.6667, 0.5523], ["Si", 0.8392, 0.1721, 0.5519], ["C", 0.1645, 0.6663, 0.5402], ["C", 0.3344, 0.9975, 0.5392], ["C", 0.1707, 0.168, 0.5407], ["C", 0.3346, 0.5013, 0.5399], ["C", 0.4999, 0.8329, 0.5402], ["C", 0.4994, 0.3332, 0.5377], ["C", 0.6639, 0.6671, 0.5396], ["C", 0.8338, 0.0011, 0.5402], ["C", 0.6681, 0.1654, 0.5384], ["C", 0.8319, 0.5022, 0.5377], ["C", 0.9961, 0.8337, 0.5396], ["C", 0.002, 0.3369, 0.5388], ["Si", 0.1668, 0.6666, 0.5018], ["Si", 0.3329, 0.9988, 0.5013], ["Si", 0.1668, 0.1664, 0.502], ["Si", 0.3335, 0.5008, 0.5017], ["Si", 0.4995, 0.8326, 0.5018], ["Si", 0.4984, 0.3335, 0.4997], ["Si", 0.666, 0.6676, 0.5016], ["Si", 0.8338, 0.9998, 0.5019], ["Si", 0.6668, 0.1649, 0.5], ["Si", 0.8345, 0.5019, 0.4998], ["Si", 0.9991, 0.834, 0.5016], ["Si", 0.0011, 0.3341, 0.5012], ["C", 0.1667, 0.5, 0.4884], ["C", 0.3333, 0.8333, 0.4884], ["C", 0.1667, 1.0, 0.4884], ["C", 0.3333, 0.3333, 0.4884], ["C", 0.5, 0.6667, 0.4884], ["C", 0.5, 0.1667, 0.4884], ["C", 0.6667, 0.5, 0.4884], ["C", 0.8333, 0.8333, 0.4884], ["C", 0.6667, 1.0, 0.4884], ["C", 0.8333, 0.3333, 0.4884], ["C", 0.0, 0.6667, 0.4884], ["C", 0.0, 0.1667, 0.4884], ["Si", 0.1667, 0.5, 0.4503], ["Si", 0.3333, 0.8333, 0.4503], ["Si", 0.1667, 1.0, 0.4503], ["Si", 0.3333, 0.3333, 0.4503], ["Si", 0.5, 0.6667, 0.4503], ["Si", 0.5, 0.1667, 0.4503], ["Si", 0.6667, 0.5, 0.4503], ["Si", 0.8333, 0.8333, 0.4503], ["Si", 0.6667, 1.0, 0.4503], ["Si", 0.8333, 0.3333, 0.4503], ["Si", 0.0, 0.6667, 0.4503], ["Si", 0.0, 0.1667, 0.4503], ["C", 0.1667, 0.6667, 0.4376], ["C", 0.3333, 0.0, 0.4376], ["C", 0.1667, 0.1667, 0.4376], ["C", 0.3333, 0.5, 0.4376], ["C", 0.5, 0.8333, 0.4376], ["C", 0.5, 0.3333, 0.4376], ["C", 0.6667, 0.6667, 0.4376], ["C", 0.8333, 0.0, 0.4376], ["C", 0.6667, 0.1667, 0.4376], ["C", 0.8333, 0.5, 0.4376], ["C", 0.0, 0.8333, 0.4376], ["C", 0.0, 0.3333, 0.4376], ["Si", 0.1667, 0.6667, 0.3996], ["Si", 0.3333, 0.0, 0.3996], ["Si", 0.1667, 0.1667, 0.3996], ["Si", 0.3333, 0.5, 0.3996], ["Si", 0.5, 0.8333, 0.3996], ["Si", 0.5, 0.3333, 0.3996], ["Si", 0.6667, 0.6667, 0.3996], ["Si", 0.8333, 0.0, 0.3996], ["Si", 0.6667, 0.1667, 0.3996], ["Si", 0.8333, 0.5, 0.3996], ["Si", 0.0, 0.8333, 0.3996], ["Si", 0.0, 0.3333, 0.3996], ["C", 1.0, 0.5, 0.387], ["C", 0.1667, 0.8333, 0.387], ["C", 0.0, 0.0, 0.387], ["C", 0.1667, 0.3333, 0.387], ["C", 0.3333, 0.6667, 0.387], ["C", 0.3333, 0.1667, 0.387], ["C", 0.5, 0.5, 0.387], ["C", 0.6667, 0.8333, 0.387], ["C", 0.5, 1.0, 0.387], ["C", 0.6667, 0.3333, 0.387], ["C", 0.8333, 0.6667, 0.387], ["C", 0.8333, 0.1667, 0.387], ["Si", 1.0, 0.5, 0.3489], ["Si", 0.1667, 0.8333, 0.3489], ["Si", 0.0, 0.0, 0.3489], ["Si", 0.1667, 0.3333, 0.3489], ["Si", 0.3333, 0.6667, 0.3489], ["Si", 0.3333, 0.1667, 0.3489], ["Si", 0.5, 0.5, 0.3489], ["Si", 0.6667, 0.8333, 0.3489], ["Si", 0.5, 1.0, 0.3489], ["Si", 0.6667, 0.3333, 0.3489], ["Si", 0.8333, 0.6667, 0.3489], ["Si", 0.8333, 0.1667, 0.3489], ["C", 0.1667, 0.6667, 0.3362], ["C", 0.3333, 0.0, 0.3362], ["C", 0.1667, 0.1667, 0.3362], ["C", 0.3333, 0.5, 0.3362], ["C", 0.5, 0.8333, 0.3362], ["C", 0.5, 0.3333, 0.3362], ["C", 0.6667, 0.6667, 0.3362], ["C", 0.8333, 0.0, 0.3362], ["C", 0.6667, 0.1667, 0.3362], ["C", 0.8333, 0.5, 0.3362], ["C", 0.0, 0.8333, 0.3362], ["C", 0.0, 0.3333, 0.3362], ["H", 0.1667, 0.6667, 0.3147], ["H", 0.3333, 0.0, 0.3147], ["H", 0.1667, 0.1667, 0.3147], ["H", 0.3333, 0.5, 0.3147], ["H", 0.5, 0.8333, 0.3147], ["H", 0.5, 0.3333, 0.3147], ["H", 0.6667, 0.6667, 0.3147], ["H", 0.8333, 0.0, 0.3147], ["H", 0.6667, 0.1667, 0.3147], ["H", 0.8333, 0.5, 0.3147], ["H", 0.0, 0.8333, 0.3147], ["H", 0.0, 0.3333, 0.3147], ["Si", 0.0047, 0.5064, 0.0], ["Si", 0.1695, 0.8412, 0.9988], ["Si", 0.9981, 0.9991, 0.9985], ["Si", 0.1639, 0.3299, 0.9985], ["Si", 0.3349, 0.6732, 0.9973], ["Si", 0.3397, 0.1724, 0.9996], ["Si", 0.5052, 0.5039, 0.9969], ["Si", 0.6629, 0.8373, 0.9989], ["Si", 0.5019, 0.0068, 0.0011], ["Si", 0.6797, 0.3372, 0.0002], ["Si", 0.8368, 0.6702, 0.9982], ["Si", 0.8326, 0.1656, 0.0066], ["C", 0.1702, 0.6725, 0.0119], ["C", 0.3348, 0.0045, 0.0131], ["C", 0.1669, 0.1664, 0.0118], ["C", 0.3336, 0.5014, 0.0101], ["C", 0.4991, 0.8363, 0.0125], ["C", 0.5083, 0.3389, 0.0116], ["C", 0.6685, 0.6712, 0.0111], ["C", 0.8332, 0.998, 0.0131], ["C", 0.6682, 0.1688, 0.0149], ["C", 0.839, 0.5064, 0.0129], ["C", 0.0007, 0.836, 0.0122], ["C", 0.0015, 0.3363, 0.0131], ["Si", 0.1676, 0.6681, 0.05], ["Si", 0.333, 0.0004, 0.0506], ["Si", 0.1668, 0.1664, 0.0501], ["Si", 0.3337, 0.5004, 0.0493], ["Si", 0.4991, 0.8329, 0.0503], ["Si", 0.5016, 0.3349, 0.0499], ["Si", 0.6667, 0.6671, 0.0496], ["Si", 0.8332, 0.9987, 0.0512], ["Si", 0.6664, 0.167, 0.052], ["Si", 0.8344, 0.5019, 0.0505], ["Si", 0.0002, 0.8337, 0.0501], ["Si", 0.0007, 0.3343, 0.0512], ["C", 0.1667, 0.5, 0.0632], ["C", 0.3333, 0.8333, 0.0632], ["C", 0.1667, 1.0, 0.0632], ["C", 0.3333, 0.3333, 0.0632], ["C", 0.5, 0.6667, 0.0632], ["C", 0.5, 0.1667, 0.0632], ["C", 0.6667, 0.5, 0.0632], ["C", 0.8333, 0.8333, 0.0632], ["C", 0.6667, 1.0, 0.0632], ["C", 0.8333, 0.3333, 0.0632], ["C", 0.0, 0.6667, 0.0632], ["C", 0.0, 0.1667, 0.0632], ["Si", 0.1667, 0.5, 0.1014], ["Si", 0.3333, 0.8333, 0.1014], ["Si", 0.1667, 1.0, 0.1014], ["Si", 0.3333, 0.3333, 0.1014], ["Si", 0.5, 0.6667, 0.1014], ["Si", 0.5, 0.1667, 0.1014], ["Si", 0.6667, 0.5, 0.1014], ["Si", 0.8333, 0.8333, 0.1014], ["Si", 0.6667, 1.0, 0.1014], ["Si", 0.8333, 0.3333, 0.1014], ["Si", 0.0, 0.6667, 0.1014], ["Si", 0.0, 0.1667, 0.1014], ["C", 0.1667, 0.6667, 0.1141], ["C", 0.3333, 0.0, 0.1141], ["C", 0.1667, 0.1667, 0.1141], ["C", 0.3333, 0.5, 0.1141], ["C", 0.5, 0.8333, 0.1141], ["C", 0.5, 0.3333, 0.1141], ["C", 0.6667, 0.6667, 0.1141], ["C", 0.8333, 0.0, 0.1141], ["C", 0.6667, 0.1667, 0.1141], ["C", 0.8333, 0.5, 0.1141], ["C", 0.0, 0.8333, 0.1141], ["C", 0.0, 0.3333, 0.1141], ["Si", 0.1667, 0.6667, 0.1521], ["Si", 0.3333, 0.0, 0.1521], ["Si", 0.1667, 0.1667, 0.1521], ["Si", 0.3333, 0.5, 0.1521], ["Si", 0.5, 0.8333, 0.1521], ["Si", 0.5, 0.3333, 0.1521], ["Si", 0.6667, 0.6667, 0.1521], ["Si", 0.8333, 0.0, 0.1521], ["Si", 0.6667, 0.1667, 0.1521], ["Si", 0.8333, 0.5, 0.1521], ["Si", 0.0, 0.8333, 0.1521], ["Si", 0.0, 0.3333, 0.1521], ["C", 1.0, 0.5, 0.1646], ["C", 0.1667, 0.8333, 0.1646], ["C", 0.0, 0.0, 0.1646], ["C", 0.1667, 0.3333, 0.1646], ["C", 0.3333, 0.6667, 0.1646], ["C", 0.3333, 0.1667, 0.1646], ["C", 0.5, 0.5, 0.1646], ["C", 0.6667, 0.8333, 0.1646], ["C", 0.5, 1.0, 0.1646], ["C", 0.6667, 0.3333, 0.1646], ["C", 0.8333, 0.6667, 0.1646], ["C", 0.8333, 0.1667, 0.1646], ["Si", 1.0, 0.5, 0.2027], ["Si", 0.1667, 0.8333, 0.2027], ["Si", 0.0, 0.0, 0.2027], ["Si", 0.1667, 0.3333, 0.2027], ["Si", 0.3333, 0.6667, 0.2027], ["Si", 0.3333, 0.1667, 0.2027], ["Si", 0.5, 0.5, 0.2027], ["Si", 0.6667, 0.8333, 0.2027], ["Si", 0.5, 1.0, 0.2027], ["Si", 0.6667, 0.3333, 0.2027], ["Si", 0.8333, 0.6667, 0.2027], ["Si", 0.8333, 0.1667, 0.2027], ["C", 0.1667, 0.6667, 0.2154], ["C", 0.3333, 0.0, 0.2154], ["C", 0.1667, 0.1667, 0.2154], ["C", 0.3333, 0.5, 0.2154], ["C", 0.5, 0.8333, 0.2154], ["C", 0.5, 0.3333, 0.2154], ["C", 0.6667, 0.6667, 0.2154], ["C", 0.8333, 0.0, 0.2154], ["C", 0.6667, 0.1667, 0.2154], ["C", 0.8333, 0.5, 0.2154], ["C", 0.0, 0.8333, 0.2154], ["C", 0.0, 0.3333, 0.2154], ["H", 0.1667, 0.6667, 0.237], ["H", 0.3333, 0.0, 0.237], ["H", 0.1667, 0.1667, 0.237], ["H", 0.3333, 0.5, 0.237], ["H", 0.5, 0.8333, 0.237], ["H", 0.5, 0.3333, 0.237], ["H", 0.6667, 0.6667, 0.237], ["H", 0.8333, 0.0, 0.237], ["H", 0.6667, 0.1667, 0.237], ["H", 0.8333, 0.5, 0.237], ["H", 0.0, 0.8333, 0.237], ["H", 0.0, 0.3333, 0.237], ["La", 0.8911, 0.2688, 0.9479], ["O", 0.2104, 0.346, 0.6465], ["O", 0.5014, 0.6578, 0.7961], ["O", 0.8039, 0.0317, 0.8382], ["La", 0.0661, 0.1687, 0.6757], ["O", 0.0363, 0.3741, 0.9081], ["Ba", 0.043, 0.6677, 0.9312], ["O", 0.9683, 0.9877, 0.9001], ["O", 0.0111, 0.4971, 0.9674], ["Ba", 0.2815, 0.9287, 0.6777], ["O", 0.5938, 0.5116, 0.7381], ["O", 0.6888, 0.5175, 0.6383], ["O", 0.5023, 0.4733, 0.5846], ["O", 0.7625, 0.2784, 0.6342], ["O", 0.6338, 0.8573, 0.9002], ["O", 0.8494, 0.3154, 0.859], ["La", 0.6441, 0.5493, 0.79], ["Ba", 0.1161, 0.7543, 0.8015], ["O", 0.2032, 0.2619, 0.7159], ["Ba", 0.6747, 0.4167, 0.8616], ["O", 0.7173, 0.3303, 0.9689], ["O", 0.8841, 0.226, 0.6962], ["O", 0.6944, 0.1492, 0.9177], ["O", 0.502, 0.9155, 0.6488], ["Ba", 0.7992, 0.7512, 0.7271], ["O", 0.8323, 0.99, 0.6559], ["O", 0.0537, 0.4972, 0.8162], ["O", 0.2949, 0.9187, 0.912], ["Ba", 0.9505, 0.9839, 0.802], ["La", 0.489, 0.9063, 0.9339], ["La", 0.2141, 0.1928, 0.6112], ["O", 0.3343, 0.9926, 0.7709], ["O", 0.5131, 0.5074, 0.9642], ["O", 0.9789, 0.9913, 0.9657], ["O", 0.1644, 0.0395, 0.6513], ["O", 0.8659, 0.7485, 0.7739], ["Ba", 0.4602, 0.8313, 0.7652], ["Ba", 0.0647, 0.4522, 0.6239], ["O", 0.8395, 0.1878, 0.5839], ["Ba", 0.5412, 0.758, 0.8444], ["O", 0.3296, 0.6657, 0.5869], ["Ba", 0.0251, 0.3267, 0.7395], ["La", 0.2572, 0.4565, 0.7988], ["O", 0.376, 0.1748, 0.5842], ["O", 0.43, 0.1939, 0.8552], ["La", 0.0874, 0.5049, 0.865], ["La", 0.8146, 0.0977, 0.8845], ["O", 0.2875, 0.4929, 0.8491], ["Ba", 0.3986, 0.5456, 0.7161], ["Ba", 0.4032, 0.2156, 0.7375], ["O", 0.1336, 0.3097, 0.9662], ["La", 0.3239, 0.8455, 0.613], ["O", 0.6659, 0.8332, 0.5871], ["Ba", 0.5633, 0.3325, 0.9337], ["Ba", 0.2177, 0.2329, 0.866], ["La", 0.1792, 0.0507, 0.9357], ["La", 0.7772, 0.7973, 0.934], ["Ba", 0.5201, 0.6231, 0.6216], ["O", 0.5194, 0.0354, 0.9693], ["O", 0.3474, 0.1818, 0.9671], ["O", 0.0797, 0.716, 0.8671], ["O", 0.1636, 0.3429, 0.5854], ["O", 0.6599, 0.8552, 0.9662], ["O", 0.6039, 0.8288, 0.7206], ["O", 0.7363, 0.6589, 0.8356], ["O", 0.2572, 0.5684, 0.7557], ["O", 0.341, 0.6895, 0.9645], ["La", 0.9139, 0.801, 0.8668], ["O", 0.958, 0.4916, 0.5839], ["La", 0.6642, 0.0087, 0.6882], ["O", 0.1716, 0.8568, 0.9664], ["O", 0.0088, 0.2354, 0.7867], ["O", 0.5223, 0.0125, 0.5852], ["La", 0.4171, 0.143, 0.8081], ["La", 0.8451, 0.2653, 0.8144], ["O", 0.3814, 0.3266, 0.7907], ["O", 0.8424, 0.6711, 0.9654], ["O", 0.1427, 0.7229, 0.6436], ["O", 0.155, 0.8432, 0.5849], ["O", 0.798, 0.6383, 0.9017], ["O", 0.1284, 0.9717, 0.8361], ["O", 0.5287, 0.1299, 0.699], ["Ba", 0.9491, 0.8006, 0.6243], ["O", 0.8133, 0.644, 0.5844], ["La", 0.7221, 0.0411, 0.6179], ["La", 0.3051, 0.9448, 0.8659], ["La", 0.6986, 0.4008, 0.6023], ["O", 0.3139, 0.2578, 0.911], ["O", 0.6659, 0.333, 0.8063], ["Ba", 0.7305, 0.367, 0.6772], ["Ba", 0.3042, 0.4779, 0.9326], ["O", 0.387, 0.8904, 0.8278], ["O", 0.0067, 0.0097, 0.5871]]}, "structure_after_r2scan": {"lattice_angstrom": [[9.228, 5.328, 0.0], [-9.228, 5.328, 0.0], [0.0, 0.0, 49.676]], "sites_fractional": [["Si", 0.9938, 0.4978, 0.5524], ["Si", 0.1609, 0.8327, 0.5523], ["Si", 0.9991, 0.9997, 0.5541], ["Si", 0.1669, 0.3348, 0.553], ["Si", 0.3313, 0.6637, 0.5532], ["Si", 0.341, 0.1643, 0.5522], ["Si", 0.4994, 0.4974, 0.5522], ["Si", 0.6655, 0.832, 0.5536], ["Si", 0.5006, 0.9979, 0.5526], ["Si", 0.6665, 0.3313, 0.541], ["Si", 0.8264, 0.6636, 0.5521], ["Si", 0.8389, 0.1707, 0.552], ["C", 0.164, 0.6654, 0.5403], ["C", 0.3334, 0.9966, 0.5394], ["C", 0.1698, 0.1662, 0.5409], ["C", 0.3335, 0.4992, 0.5398], ["C", 0.4989, 0.8314, 0.54], ["C", 0.4995, 0.3324, 0.5377], ["C", 0.6633, 0.6659, 0.5393], ["C", 0.8332, 0.0, 0.5402], ["C", 0.6673, 0.164, 0.5387], ["C", 0.8318, 0.5007, 0.5375], ["C", 0.995, 0.8317, 0.5398], ["C", 0.0019, 0.3355, 0.539], ["Si", 0.1666, 0.6662, 0.5018], ["Si", 0.3326, 0.9984, 0.5014], ["Si", 0.1667, 0.1659, 0.5021], ["Si", 0.3334, 0.5005, 0.5016], ["Si", 0.4992, 0.8322, 0.5018], ["Si", 0.4987, 0.3334, 0.4997], ["Si", 0.6658, 0.6674, 0.5015], ["Si", 0.8339, 0.9997, 0.5019], ["Si", 0.6666, 0.1647, 0.5], ["Si", 0.8342, 0.5014, 0.4997], ["Si", 0.9986, 0.8335, 0.5017], ["Si", 0.0013, 0.3339, 0.5013], ["C", 0.1667, 0.5, 0.4884], ["C", 0.3333, 0.8333, 0.4884], ["C", 0.1667, 1.0, 0.4884], ["C", 0.3333, 0.3333, 0.4884], ["C", 0.5, 0.6667, 0.4884], ["C", 0.5, 0.1667, 0.4884], ["C", 0.6667, 0.5, 0.4884], ["C", 0.8333, 0.8333, 0.4884], ["C", 0.6667, 1.0, 0.4884], ["C", 0.8333, 0.3333, 0.4884], ["C", 0.0, 0.6667, 0.4884], ["C", 0.0, 0.1667, 0.4884], ["Si", 0.1667, 0.5, 0.4503], ["Si", 0.3333, 0.8333, 0.4503], ["Si", 0.1667, 1.0, 0.4503], ["Si", 0.3333, 0.3333, 0.4503], ["Si", 0.5, 0.6667, 0.4503], ["Si", 0.5, 0.1667, 0.4503], ["Si", 0.6667, 0.5, 0.4503], ["Si", 0.8333, 0.8333, 0.4503], ["Si", 0.6667, 1.0, 0.4503], ["Si", 0.8333, 0.3333, 0.4503], ["Si", 0.0, 0.6667, 0.4503], ["Si", 0.0, 0.1667, 0.4503], ["C", 0.1667, 0.6667, 0.4376], ["C", 0.3333, 0.0, 0.4376], ["C", 0.1667, 0.1667, 0.4376], ["C", 0.3333, 0.5, 0.4376], ["C", 0.5, 0.8333, 0.4376], ["C", 0.5, 0.3333, 0.4376], ["C", 0.6667, 0.6667, 0.4376], ["C", 0.8333, 0.0, 0.4376], ["C", 0.6667, 0.1667, 0.4376], ["C", 0.8333, 0.5, 0.4376], ["C", 0.0, 0.8333, 0.4376], ["C", 0.0, 0.3333, 0.4376], ["Si", 0.1667, 0.6667, 0.3996], ["Si", 0.3333, 0.0, 0.3996], ["Si", 0.1667, 0.1667, 0.3996], ["Si", 0.3333, 0.5, 0.3996], ["Si", 0.5, 0.8333, 0.3996], ["Si", 0.5, 0.3333, 0.3996], ["Si", 0.6667, 0.6667, 0.3996], ["Si", 0.8333, 0.0, 0.3996], ["Si", 0.6667, 0.1667, 0.3996], ["Si", 0.8333, 0.5, 0.3996], ["Si", 0.0, 0.8333, 0.3996], ["Si", 0.0, 0.3333, 0.3996], ["C", 1.0, 0.5, 0.387], ["C", 0.1667, 0.8333, 0.387], ["C", 0.0, 0.0, 0.387], ["C", 0.1667, 0.3333, 0.387], ["C", 0.3333, 0.6667, 0.387], ["C", 0.3333, 0.1667, 0.387], ["C", 0.5, 0.5, 0.387], ["C", 0.6667, 0.8333, 0.387], ["C", 0.5, 1.0, 0.387], ["C", 0.6667, 0.3333, 0.387], ["C", 0.8333, 0.6667, 0.387], ["C", 0.8333, 0.1667, 0.387], ["Si", 1.0, 0.5, 0.3489], ["Si", 0.1667, 0.8333, 0.3489], ["Si", 0.0, 0.0, 0.3489], ["Si", 0.1667, 0.3333, 0.3489], ["Si", 0.3333, 0.6667, 0.3489], ["Si", 0.3333, 0.1667, 0.3489], ["Si", 0.5, 0.5, 0.3489], ["Si", 0.6667, 0.8333, 0.3489], ["Si", 0.5, 1.0, 0.3489], ["Si", 0.6667, 0.3333, 0.3489], ["Si", 0.8333, 0.6667, 0.3489], ["Si", 0.8333, 0.1667, 0.3489], ["C", 0.1667, 0.6667, 0.3362], ["C", 0.3333, 0.0, 0.3362], ["C", 0.1667, 0.1667, 0.3362], ["C", 0.3333, 0.5, 0.3362], ["C", 0.5, 0.8333, 0.3362], ["C", 0.5, 0.3333, 0.3362], ["C", 0.6667, 0.6667, 0.3362], ["C", 0.8333, 0.0, 0.3362], ["C", 0.6667, 0.1667, 0.3362], ["C", 0.8333, 0.5, 0.3362], ["C", 0.0, 0.8333, 0.3362], ["C", 0.0, 0.3333, 0.3362], ["H", 0.1667, 0.6667, 0.3147], ["H", 0.3333, 0.0, 0.3147], ["H", 0.1667, 0.1667, 0.3147], ["H", 0.3333, 0.5, 0.3147], ["H", 0.5, 0.8333, 0.3147], ["H", 0.5, 0.3333, 0.3147], ["H", 0.6667, 0.6667, 0.3147], ["H", 0.8333, 0.0, 0.3147], ["H", 0.6667, 0.1667, 0.3147], ["H", 0.8333, 0.5, 0.3147], ["H", 0.0, 0.8333, 0.3147], ["H", 0.0, 0.3333, 0.3147], ["Si", 0.002, 0.5022, 0.0002], ["Si", 0.1677, 0.8361, 0.9989], ["Si", 0.9971, 0.9971, 0.999], ["Si", 0.1617, 0.3257, 0.9989], ["Si", 0.332, 0.667, 0.9975], ["Si", 0.3343, 0.1675, 0.9994], ["Si", 0.505, 0.5013, 0.9966], ["Si", 0.6612, 0.8353, 0.9988], ["Si", 0.4988, 0.0033, 0.0008], ["Si", 0.6782, 0.3355, 0.9997], ["Si", 0.8372, 0.6677, 0.9989], ["Si", 0.8315, 0.1645, 0.0103], ["C", 0.1682, 0.6682, 0.0119], ["C", 0.3328, 0.0015, 0.0129], ["C", 0.165, 0.164, 0.0123], ["C", 0.3328, 0.4976, 0.0099], ["C", 0.497, 0.8335, 0.0122], ["C", 0.5057, 0.335, 0.0108], ["C", 0.6679, 0.6693, 0.0109], ["C", 0.8313, 0.9971, 0.0129], ["C", 0.666, 0.1664, 0.0145], ["C", 0.8369, 0.5031, 0.013], ["C", 0.0003, 0.834, 0.0123], ["C", 1.0, 0.3333, 0.0134], ["Si", 0.1672, 0.6677, 0.05], ["Si", 0.3323, 0.9996, 0.0505], ["Si", 0.1669, 0.1658, 0.0502], ["Si", 0.3338, 0.4994, 0.0492], ["Si", 0.4983, 0.8321, 0.0502], ["Si", 0.5014, 0.3344, 0.0496], ["Si", 0.6662, 0.6666, 0.0496], ["Si", 0.8328, 0.998, 0.0516], ["Si", 0.6653, 0.1666, 0.0522], ["Si", 0.834, 0.5015, 0.0506], ["Si", 0.0006, 0.8334, 0.0501], ["Si", 0.0009, 0.3343, 0.0518], ["C", 0.1667, 0.5, 0.0632], ["C", 0.3333, 0.8333, 0.0632], ["C", 0.1667, 1.0, 0.0632], ["C", 0.3333, 0.3333, 0.0632], ["C", 0.5, 0.6667, 0.0632], ["C", 0.5, 0.1667, 0.0632], ["C", 0.6667, 0.5, 0.0632], ["C", 0.8333, 0.8333, 0.0632], ["C", 0.6667, 1.0, 0.0632], ["C", 0.8333, 0.3333, 0.0632], ["C", 0.0, 0.6667, 0.0632], ["C", 0.0, 0.1667, 0.0632], ["Si", 0.1667, 0.5, 0.1014], ["Si", 0.3333, 0.8333, 0.1014], ["Si", 0.1667, 1.0, 0.1014], ["Si", 0.3333, 0.3333, 0.1014], ["Si", 0.5, 0.6667, 0.1014], ["Si", 0.5, 0.1667, 0.1014], ["Si", 0.6667, 0.5, 0.1014], ["Si", 0.8333, 0.8333, 0.1014], ["Si", 0.6667, 1.0, 0.1014], ["Si", 0.8333, 0.3333, 0.1014], ["Si", 0.0, 0.6667, 0.1014], ["Si", 0.0, 0.1667, 0.1014], ["C", 0.1667, 0.6667, 0.1141], ["C", 0.3333, 0.0, 0.1141], ["C", 0.1667, 0.1667, 0.1141], ["C", 0.3333, 0.5, 0.1141], ["C", 0.5, 0.8333, 0.1141], ["C", 0.5, 0.3333, 0.1141], ["C", 0.6667, 0.6667, 0.1141], ["C", 0.8333, 0.0, 0.1141], ["C", 0.6667, 0.1667, 0.1141], ["C", 0.8333, 0.5, 0.1141], ["C", 0.0, 0.8333, 0.1141], ["C", 0.0, 0.3333, 0.1141], ["Si", 0.1667, 0.6667, 0.1521], ["Si", 0.3333, 0.0, 0.1521], ["Si", 0.1667, 0.1667, 0.1521], ["Si", 0.3333, 0.5, 0.1521], ["Si", 0.5, 0.8333, 0.1521], ["Si", 0.5, 0.3333, 0.1521], ["Si", 0.6667, 0.6667, 0.1521], ["Si", 0.8333, 0.0, 0.1521], ["Si", 0.6667, 0.1667, 0.1521], ["Si", 0.8333, 0.5, 0.1521], ["Si", 0.0, 0.8333, 0.1521], ["Si", 0.0, 0.3333, 0.1521], ["C", 1.0, 0.5, 0.1646], ["C", 0.1667, 0.8333, 0.1646], ["C", 0.0, 0.0, 0.1646], ["C", 0.1667, 0.3333, 0.1646], ["C", 0.3333, 0.6667, 0.1646], ["C", 0.3333, 0.1667, 0.1646], ["C", 0.5, 0.5, 0.1646], ["C", 0.6667, 0.8333, 0.1646], ["C", 0.5, 1.0, 0.1646], ["C", 0.6667, 0.3333, 0.1646], ["C", 0.8333, 0.6667, 0.1646], ["C", 0.8333, 0.1667, 0.1646], ["Si", 1.0, 0.5, 0.2027], ["Si", 0.1667, 0.8333, 0.2027], ["Si", 0.0, 0.0, 0.2027], ["Si", 0.1667, 0.3333, 0.2027], ["Si", 0.3333, 0.6667, 0.2027], ["Si", 0.3333, 0.1667, 0.2027], ["Si", 0.5, 0.5, 0.2027], ["Si", 0.6667, 0.8333, 0.2027], ["Si", 0.5, 1.0, 0.2027], ["Si", 0.6667, 0.3333, 0.2027], ["Si", 0.8333, 0.6667, 0.2027], ["Si", 0.8333, 0.1667, 0.2027], ["C", 0.1667, 0.6667, 0.2154], ["C", 0.3333, 0.0, 0.2154], ["C", 0.1667, 0.1667, 0.2154], ["C", 0.3333, 0.5, 0.2154], ["C", 0.5, 0.8333, 0.2154], ["C", 0.5, 0.3333, 0.2154], ["C", 0.6667, 0.6667, 0.2154], ["C", 0.8333, 0.0, 0.2154], ["C", 0.6667, 0.1667, 0.2154], ["C", 0.8333, 0.5, 0.2154], ["C", 0.0, 0.8333, 0.2154], ["C", 0.0, 0.3333, 0.2154], ["H", 0.1667, 0.6667, 0.237], ["H", 0.3333, 0.0, 0.237], ["H", 0.1667, 0.1667, 0.237], ["H", 0.3333, 0.5, 0.237], ["H", 0.5, 0.8333, 0.237], ["H", 0.5, 0.3333, 0.237], ["H", 0.6667, 0.6667, 0.237], ["H", 0.8333, 0.0, 0.237], ["H", 0.6667, 0.1667, 0.237], ["H", 0.8333, 0.5, 0.237], ["H", 0.0, 0.8333, 0.237], ["H", 0.0, 0.3333, 0.237], ["La", 0.8866, 0.2517, 0.9483], ["O", 0.1857, 0.317, 0.6489], ["O", 0.4674, 0.5837, 0.7957], ["O", 0.7606, 0.9491, 0.8387], ["La", 0.0399, 0.1284, 0.6748], ["O", 0.0265, 0.3767, 0.9119], ["Ba", 0.0266, 0.639, 0.9308], ["O", 0.9221, 0.9123, 0.9012], ["O", 0.0059, 0.4838, 0.968], ["Ba", 0.2614, 0.8939, 0.6776], ["O", 0.5521, 0.4409, 0.7358], ["O", 0.6717, 0.4953, 0.6393], ["O", 0.5007, 0.4726, 0.5844], ["O", 0.7477, 0.2587, 0.6337], ["O", 0.5755, 0.796, 0.9003], ["O", 0.8227, 0.2388, 0.8595], ["La", 0.6079, 0.4718, 0.7907], ["Ba", 0.0781, 0.6773, 0.7976], ["O", 0.167, 0.2029, 0.717], ["Ba", 0.6392, 0.3367, 0.8631], ["O", 0.7148, 0.3258, 0.9683], ["O", 0.8524, 0.1761, 0.6971], ["O", 0.6871, 0.1097, 0.9179], ["O", 0.4917, 0.8887, 0.6482], ["Ba", 0.7551, 0.6783, 0.7269], ["O", 0.8088, 0.952, 0.6554], ["O", 0.0128, 0.4212, 0.8153], ["O", 0.2713, 0.8863, 0.9109], ["Ba", 0.9056, 0.9005, 0.8028], ["La", 0.4663, 0.8804, 0.9356], ["La", 0.2088, 0.1818, 0.6111], ["O", 0.2919, 0.9154, 0.7697], ["O", 0.5189, 0.5076, 0.9635], ["O", 0.9744, 0.9881, 0.9664], ["O", 0.1555, 0.0179, 0.6507], ["O", 0.8301, 0.6668, 0.7733], ["Ba", 0.4281, 0.7619, 0.7655], ["Ba", 0.0513, 0.4317, 0.6227], ["O", 0.8398, 0.1848, 0.5842], ["Ba", 0.5009, 0.6815, 0.8442], ["O", 0.3294, 0.661, 0.5865], ["Ba", 0.9871, 0.2612, 0.7408], ["La", 0.2213, 0.3847, 0.7983], ["O", 0.3778, 0.1761, 0.5844], ["O", 0.3968, 0.1178, 0.8538], ["La", 0.0525, 0.4372, 0.8647], ["La", 0.7692, 0.0161, 0.8854], ["O", 0.2471, 0.415, 0.8469], ["Ba", 0.3586, 0.4823, 0.7134], ["Ba", 0.3685, 0.1554, 0.7376], ["O", 0.1257, 0.3013, 0.9668], ["La", 0.3164, 0.8319, 0.6123], ["O", 0.6638, 0.8301, 0.5866], ["Ba", 0.5408, 0.2877, 0.934], ["Ba", 0.1902, 0.1643, 0.865], ["La", 0.155, 0.0185, 0.9365], ["La", 0.7279, 0.7303, 0.9361], ["Ba", 0.5215, 0.6248, 0.621], ["O", 0.5137, 0.0321, 0.9688], ["O", 0.3297, 0.1709, 0.9668], ["O", 0.0362, 0.642, 0.8713], ["O", 0.1658, 0.338, 0.5857], ["O", 0.658, 0.851, 0.966], ["O", 0.5718, 0.7637, 0.7203], ["O", 0.6963, 0.574, 0.8357], ["O", 0.2179, 0.5064, 0.7553], ["O", 0.3358, 0.6745, 0.9646], ["La", 0.8689, 0.7232, 0.868], ["O", 0.9562, 0.4914, 0.5839], ["La", 0.6384, 0.9576, 0.6879], ["O", 0.1697, 0.8445, 0.9663], ["O", 0.9702, 0.1543, 0.7876], ["O", 0.5166, 0.0059, 0.5854], ["La", 0.3798, 0.0664, 0.8069], ["La", 0.8093, 0.1886, 0.8146], ["O", 0.3487, 0.255, 0.7906], ["O", 0.8448, 0.6647, 0.966], ["O", 0.133, 0.6997, 0.6437], ["O", 0.154, 0.8418, 0.5849], ["O", 0.7385, 0.5651, 0.9026], ["O", 0.0868, 0.8915, 0.8363], ["O", 0.5049, 0.0805, 0.6992], ["Ba", 0.9441, 0.7862, 0.623], ["O", 0.8051, 0.6362, 0.5842], ["La", 0.7133, 0.0291, 0.6166], ["La", 0.2621, 0.8667, 0.8648], ["La", 0.6852, 0.3913, 0.6024], ["O", 0.2865, 0.2247, 0.9098], ["O", 0.6258, 0.2474, 0.8042], ["Ba", 0.699, 0.3203, 0.677], ["Ba", 0.2961, 0.4544, 0.9324], ["O", 0.3448, 0.8068, 0.8265], ["O", 0.0037, 0.0048, 0.5872]]}, "definitions": "The barrier for holes is the channel's valence edge less the insulator's, and that for electrons is the insulator's conduction edge less the channel's. By our own rule, the glass's valence edge passes over one filled level for every 20 anions, which in oxides usually puts it 0.2 to 0.7 eV under the highest, and with nitrogen can put it further. Its conduction edge passes over up to as many empty levels that are spread over fewer than ten atoms.", "run_times": ["r²SCAN and HSE06 on the channel's crystal (8 atoms): 8 s on 16 vCPUs (Intel Xeon).", "melt, quench and vibrations of the glass with PET-MAD, 6 runs (90 atoms): 2,168 to 2,321 s each on 4 vCPUs (AMD EPYC).", "r²SCAN relaxation of the glass in the DFT code, 6 runs (90 atoms): 273 to 904 s each on 16 vCPUs (AMD EPYC, Intel Xeon).", "levels of the glass in the DFT code, once with HSE06 and twice with dielectric-dependent PBE0, 6 runs (90 atoms): 292 to 607 s each on 16 vCPUs (AMD EPYC, Intel Xeon).", "melt and quench of the insulator on the channel with PET-MAD, 10 runs (261 atoms): 976 to 1,851 s each on 16 vCPUs (AMD EPYC).", "r²SCAN relaxation of the stack in the DFT code, 10 runs (357 atoms): 271 to 457 s each on 16 vCPUs (AMD EPYC, Intel Xeon)."]}